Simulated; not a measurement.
{"formula": "LaYZn2As2O2", "space_group": "P4mm", "property": "phonon spectrum", "method": {"name": "harmonic phonons by finite displacements in r²SCAN", "program": "The DFT code for the forces and phonopy 4.13 for the interpolation, with our own scripts for the force constants and sums", "known_error": "In our tests of r²SCAN on insulators without moments, the highest optical frequency at Γ, without any longitudinal shift, was typically 1.3% from the measured one (91 crystals) and the entropy at 298 K 1.2% (62), with nine in ten within about 6 and 4%, but one soft polar mode was 30% too low."}, "notes": ["The force constants are from frozen waves at 7 distinct wavevectors, on a superlattice that is at least 11 Å across.", "The LO–TO splitting is from Born charges and ε∞ found by perturbation theory with r²SCAN.", "The optical frequencies at Γ are without the shift of the longitudinal modes.", "The sums over the modes are given whether or not the crystal survives to each temperature, and leave out anharmonicity and thermal expansion.", "An instability between the calculated wavevectors could be missed, as could a weak one to a uniform strain.", "The Debye temperature is that of a Debye spectrum with the same mean frequency, and can lie far from the usual one, which rests on the sound waves.", "The dispersion's lines are in the reciprocal axes of the conventional cell, and run from Γ up to the wave that doubles the primitive cell. A point with * is interpolated, which is least sure for the lowest branches, and can make a real mode imaginary. At ζ = 0 the longitudinal modes have their shift for that direction.", "The remaining notes are on the crystal's structure and ground state.", "The gap in r²SCAN is typically 20 to 30% too narrow, by our tests."], "values": {"has_imaginary_modes": false, "highest_frequency_cm-1": 559, "optical_frequencies_at_gamma_cm-1": [55, 55, 93, 95, 95, 124, 136, 136, 151, 151, 185, 185, 191, 213, 222, 323, 325, 325, 439, 465, 465], "highest_longitudinal_frequency_at_gamma_cm-1": 544, "frequencies_at_zone_boundary_cm-1": {"Z": [22, 22, 46, 46, 71, 76, 100, 100, 125, 135, 135, 151, 151, 185, 185, 196, 213, 243, 322, 326, 326, 465, 465, 544], "R": [66, 72, 78, 79, 85, 103, 106, 124, 131, 132, 167, 170, 188, 191, 196, 197, 213, 224, 339, 346, 394, 406, 475, 492], "X": [67, 70, 76, 78, 93, 106, 108, 124, 131, 133, 167, 170, 183, 186, 198, 198, 215, 224, 345, 350, 395, 407, 469, 488], "M": [69, 69, 103, 107, 116, 123, 123, 124, 127, 160, 177, 177, 183, 183, 215, 218, 232, 232, 292, 307, 307, 310, 537, 559], "A": [70, 70, 103, 107, 116, 125, 125, 125, 125, 158, 177, 177, 185, 185, 216, 219, 230, 230, 292, 308, 308, 310, 534, 556]}, "dispersion_cm-1": {"(ζ, 0, 0)": {"ζ = 0": [0, 0, 0, 55, 61, 93, 95, 95, 124, 136, 137, 151, 183, 185, 185, 191, 213, 222, 323, 325, 408, 439, 465, 465], "ζ = 1/8*": [22, 26, 49, 63, 70, 88, 97, 109, 123, 135, 150, 153, 184, 185, 187, 192, 207, 219, 323, 331, 419, 420, 461, 475], "ζ = 1/4*": [46, 49, 77, 79, 82, 92, 97, 123, 127, 130, 157, 174, 182, 186, 190, 194, 204, 214, 325, 347, 391, 442, 448, 485], "ζ = 3/8*": [58, 69, 78, 84, 86, 100, 108, 126, 129, 133, 162, 176, 183, 186, 195, 196, 212, 219, 333, 366, 372, 427, 460, 489], "ζ = 1/2": [67, 70, 76, 78, 93, 106, 108, 124, 131, 133, 167, 170, 183, 186, 198, 198, 215, 224, 345, 350, 395, 407, 469, 488]}, "(ζ, ζ, 0)": {"ζ = 0": [0, 0, 0, 55, 61, 93, 95, 95, 124, 136, 137, 151, 183, 185, 185, 191, 213, 222, 323, 325, 408, 439, 465, 465], "ζ = 1/8*": [31, 43, 61, 64, 83, 85, 107, 111, 120, 143, 151, 158, 183, 186, 190, 193, 204, 217, 315, 328, 409, 439, 448, 487], "ζ = 1/4*": [64, 70, 77, 86, 97, 111, 116, 118, 124, 150, 167, 181, 181, 184, 187, 200, 211, 216, 305, 325, 370, 399, 490, 519], "ζ = 3/8*": [68, 72, 99, 105, 111, 114, 114, 123, 134, 153, 176, 177, 182, 182, 211, 215, 218, 227, 299, 314, 332, 337, 525, 548], "ζ = 1/2": [69, 69, 103, 107, 116, 123, 123, 124, 127, 160, 177, 177, 183, 183, 215, 218, 232, 232, 292, 307, 307, 310, 537, 559]}, "(0, 0, ζ)": {"ζ = 0": [0, 0, 0, 55, 55, 95, 95, 111, 124, 136, 136, 151, 151, 185, 185, 191, 213, 243, 323, 325, 325, 465, 465, 544], "ζ = 1/8*": [8, 8, 19, 54, 54, 96, 96, 108, 125, 136, 136, 151, 151, 185, 185, 192, 213, 243, 323, 325, 325, 465, 465, 544], "ζ = 1/4*": [15, 15, 38, 51, 51, 98, 98, 100, 125, 136, 136, 151, 151, 185, 185, 193, 213, 243, 322, 325, 325, 465, 465, 544], "ζ = 3/8*": [20, 20, 48, 48, 56, 88, 99, 99, 125, 135, 135, 151, 151, 185, 185, 195, 213, 243, 322, 326, 326, 465, 465, 544], "ζ = 1/2": [22, 22, 46, 46, 71, 76, 100, 100, 125, 135, 135, 151, 151, 185, 185, 196, 213, 243, 322, 326, 326, 465, 465, 544]}}, "density_of_states": {"bin_width_cm-1": 40, "percent_of_modes": [1, 12, 17, 13, 20, 12, 0, 3, 7, 3, 2, 3, 4, 2]}, "mean_frequency_cm-1": 206, "mean_frequency_by_element_cm-1": {"La": 134, "Y": 163, "Zn": 132, "As": 151, "O": 390}, "debye_temperature_of_the_mean_frequency_K": 394, "widest_gap_cm-1": 49, "branch_groups": [{"branches": 18, "range_cm-1": [0, 243], "kinetic_energy_percent": {"Zn": 33, "As": 33, "La": 16, "Y": 16}}, {"branches": 6, "range_cm-1": [292, 559], "kinetic_energy_percent": {"O": 96}}], "zero_point_energy_meV_per_atom": 38.2, "vibrational_free_energy_meV_per_atom": {"50 K": 38, "100 K": 34, "200 K": 17, "298 K": -11, "600 K": -137, "1000 K": -362}, "vibrational_entropy_J_per_K_mol_atoms": {"50 K": 3.3, "100 K": 10.5, "200 K": 22.6, "298 K": 31.2, "600 K": 47.6, "1000 K": 60.2}, "isochoric_heat_capacity_J_per_K_mol_atoms": {"50 K": 6.7, "100 K": 14.1, "200 K": 20.3, "298 K": 22.5, "600 K": 24.3, "1000 K": 24.7}, "isochoric_specific_heat_at_298_K_J_per_g_K": 0.333, "mean_on_site_force_constant_N_per_m": {"La": 183, "Y": 167, "Zn": 78, "As": 114, "O": 152}, "rms_displacement_along_one_axis_at_298_K_Å": {"La": 0.078, "Y": 0.081, "Zn": 0.108, "As": 0.093, "O": 0.084}, "rms_displacement_along_one_axis_at_0_K_Å": {"La": 0.034, "Y": 0.038, "Zn": 0.048, "As": 0.043, "O": 0.056}, "rms_displacement_by_axis_at_298_K_Å": {"La": {"c": 0.086, "perpendicular to c": 0.074}, "Y": {"c": 0.083, "perpendicular to c": 0.08}, "Zn": {"c": 0.117, "perpendicular to c": 0.102}, "As": {"c": 0.092, "perpendicular to c": 0.094}, "O": {"c": 0.095, "perpendicular to c": 0.078}}}, "structure": {"cell": {"a": 4.014, "c": 9.005}, "sites": [["La", "1a", 0, 0, 0], ["Y", "1b", 0.5, 0.5, 0.2555], ["Zn", "2c", 0.5, 0, 0.6294], ["As", "1a", 0, 0, 0.456], ["As", "1b", 0.5, 0.5, 0.8042], ["O", "2c", 0.5, 0, 0.1415]], "relaxed_in": "r²SCAN", "starting_structure": "a calculated one from the Open Quantum Materials Database"}, "ground_state": {"method": "r²SCAN", "program": "dft", "energy_above_hull_meV_per_atom": 10, "magnetic_order": "none"}, "notes_on_the_results": {"notes": ["The zone's boundary is listed only where a wave doubles the cell. The softest mode there has 32% of its kinetic energy on La, 23% on Y, 19% on As and 19% on Zn, and moves the atoms mostly perpendicular to c."]}, "run_times": {"this_property": ["r²SCAN single point, 13 runs (8 atoms, 144 k-points): 10 to 26 s each on 4 vCPUs (AMD EPYC), summing to 5.0 min.", "r²SCAN single point, 44 runs: from 10 s (16 atoms, 72 k-points) to 35 s (32 atoms, 36 k-points) on 16 vCPUs, summing to 14 min.", "r²SCAN DFPT permittivity and Born charges with their ground state (8 atoms, 144 k-points, 486-point k-mesh for the density and further k-points of its own for the field's response): 63 s on 16 vCPUs (AMD EPYC).", "phonopy, phonon spectrum and thermal properties from given force constants (8 atoms): 1 s on 4 vCPUs (AMD EPYC).", "phonopy, phonon density of states from given force constants (8 atoms): 2 s on 4 vCPUs (AMD EPYC).", "phonopy, phonon dispersion from given force constants (8 atoms): 2 s on 4 vCPUs (AMD EPYC).", "Together these used 4.5 vCPU-hours."]}}